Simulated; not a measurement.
{"material": "amorphous SiO₂/largely crystalline HfO₂ with an oxide layer of 75% Al and 25% Hg", "family": "dipole layers between amorphous silica and largely crystalline hafnia", "design": {"dopant": "Al", "codopant": "Hg", "share": 25}, "added_cations_1e14_per_cm2": {"Al": 5.44, "Hg": 1.81}, "method": "Learned potentials made this structure. NEP89 quenched the two films, and PET-MAD relaxed them, and then, with every mass set to 25 u, melted the middle of the stack at 5000 K, held it at 3200 K for 4.5 ps, cooled it to 1400 K in 9 ps and then to 100 K, and relaxed it. r²SCAN at 500 eV (PAW, Γ point, dipole correction) then relaxed it for up to 12 steps, towards 0.12 eV/Å. Atoms tagged 0 stayed where the potentials put them, and those tagged 2 moved as one body. The undoped stacks' and crystalline oxides' values were calculated beforehand in the DFT code, with the same PAW files. A threshold shift is the vacuum step of a blank, which is the same stack with a layer of HfO₂, less this stack's.", "check_against_measurements": "This method missed its check: for six elements, differences between mean shifts were 0.32 V off, where 0.25 was allowed and predicting no change gives 0.44. That supports a large change's direction, and not its size. The other quantities are unchecked. Measured with Al alone, in other stacks: +40 mV for each 10¹⁴/cm² (Suarez-Segovia et al., IEEE Electron Device Letters), and +0.12 V for 0.56 nm of its oxide (Zheng et al., IEEE Transactions on Electron Devices, 2022). No measured shift was compared for Hg.", "limits": "There is no silicon channel, gate metal or fixed charge, and the layer was put at the interface by hand. The potentials have no explicit long-range electrostatics. PET-MAD's energies favour large dipoles more than r²SCAN's do, so it probably exaggerates differences between layers. The slab's free faces can set its gap. The melt's height is fixed by an assumed volume for each oxide, which the added thickness mostly repeats.", "note": "This is one small glass. Its step scatters from glass to glass by 0.6 to 1.2 V, depending on the layer, so only the mean of many is a prediction. A state's shares are as the DFT code divides it among the atoms, and another division would give other shares.", "zero_of_the_shifts": "The blank only adds HfO₂ to HfO₂, which should shift nothing, yet its vacuum step lies 0.26 ± 0.05 V from that of the stack with no layer, for an unknown cause. So the zero of these shifts is unsure by about that much, and those from the blank were mostly more negative than the measured ones.", "threshold_shift_of_all_cells_V": {"mean": -0.363, "standard_error": 0.088, "cells": 101, "mean_from_the_stack_with_no_layer": -0.082}, "r2SCAN": {"vacuum_step_hafnia_less_silica_eV": -1.154, "slab_gap_eV": 2.284, "highest_filled_state_shares": {"O": 0.95, "Si": 0.0, "Hf": 0.04, "Al": 0.0, "Hg": 0.0}, "lowest_empty_state_shares": {"O": 0.42, "Si": 0.0, "Hf": 0.03, "Al": 0.02, "Hg": 0.53}, "threshold_shift_V": -0.229, "largest_force_left_eV_per_angstrom": 0.709, "dopants": {"Al": {"effective_coordination_number": 3.95, "oxygen_bond_angstrom": 1.779, "share_of_its_oxygens_on_Si": 0.19, "share_of_its_oxygens_on_Hf": 0.81}, "Hg": {"effective_coordination_number": 2.0, "oxygen_bond_angstrom": 2.027, "share_of_its_oxygens_on_Si": 0.0, "share_of_its_oxygens_on_Hf": 1.0}}, "Si_O_Si_bridges": 46, "oxygens_on_one_Si": 4, "O_O_bonds": 0}, "structure_from_the_learned_potentials": {"cell_angstrom": [10.5, 10.5, 29.0], "elements": "O O O O O O O O Si O Si O O O Si O Si O O Si O Si O O Si Si Si O O O Si O O O Si O Si O O O Si O O O O O O O O Si Si Si Si O Si O O O O Si O O Si O Si O Si O O O Si Si Hf O O Hf Hf O O O O Hf O O O O O Hf O Hf O O O O Hf O O Hf O Hf O Hf O O O O O O Hf O O O O Hf Hf Hf O Hf O O Hf O O O Hf O Hf O O O Hf Hf O O Hf O Hf O O O Hf O Hf O Al O O Al O Al Al O Hg O O O O Al O O Hg Al O", "tags": "0010101011011011001010000001111001010101011010001010001011110011101010112121222212122121111211212112121222112222121121221121221221221121111212111111111111111111111", "positions_angstrom": [[5.346, 7.885, 5.665], [6.791, 5.822, 6.065], [7.132, 10.284, 10.528], [0.037, 2.566, 6.881], [7.0, 6.029, 12.346], [3.437, 4.273, 8.3], [9.604, 5.065, 12.178], [1.665, 0.792, 5.912], [3.822, 8.595, 11.612], [6.756, 2.328, 10.111], [1.586, 2.216, 6.675], [7.613, 4.738, 10.37], [0.439, 9.755, 10.468], [2.336, 8.826, 7.411], [7.69, 1.049, 9.665], [2.156, 3.121, 10.495], [7.77, 0.373, 6.513], [4.191, 5.452, 6.041], [7.739, 3.56, 12.929], [1.474, 7.513, 7.887], [6.644, 0.529, 12.98], [8.383, 5.905, 6.335], [7.542, 0.557, 8.109], [5.347, 9.317, 7.861], [9.937, 8.491, 6.125], [5.214, 8.133, 8.976], [2.143, 9.734, 6.05], [1.749, 5.381, 11.382], [4.715, 7.331, 12.106], [4.069, 8.704, 9.993], [10.151, 0.424, 11.322], [5.153, 6.782, 8.06], [8.458, 3.424, 8.2], [4.472, 4.183, 10.953], [2.932, 2.97, 9.115], [4.282, 9.876, 12.489], [5.375, 6.476, 6.463], [7.048, 8.519, 12.473], [8.534, 5.994, 7.96], [2.241, 8.412, 11.848], [9.028, 3.075, 6.702], [9.083, 10.163, 12.315], [10.086, 5.029, 9.67], [8.937, 9.77, 6.214], [10.424, 7.251, 11.246], [9.098, 7.178, 5.588], [3.725, 9.862, 5.609], [1.899, 6.135, 7.108], [9.238, 1.257, 10.21], [8.52, 4.809, 9.07], [6.299, 7.317, 11.701], [2.922, 4.879, 6.869], [5.168, 9.394, 6.232], [10.449, 7.977, 7.579], [7.507, 9.993, 12.089], [0.84, 8.941, 5.346], [6.357, 7.613, 10.078], [9.613, 1.998, 14.638], [0.626, 1.195, 12.327], [2.875, 4.182, 11.542], [6.382, 10.398, 5.799], [2.355, 1.893, 8.061], [1.052, 8.289, 10.748], [4.375, 2.225, 9.268], [5.223, 2.719, 10.519], [8.192, 1.866, 6.005], [5.051, 0.74, 12.856], [2.261, 3.598, 6.077], [1.67, 7.479, 9.467], [8.988, 4.465, 5.85], [0.153, 5.636, 11.079], [7.994, 4.804, 11.985], [3.933, 2.408, 23.229], [6.812, 7.451, 19.977], [2.644, 4.161, 23.599], [7.405, 5.435, 16.259], [1.268, 4.16, 22.129], [0.146, 9.41, 21.833], [7.925, 5.903, 21.639], [7.92, 9.405, 21.638], [5.758, 9.239, 18.299], [3.93, 9.408, 23.23], [1.501, 4.097, 20.02], [5.399, 5.909, 21.831], [5.084, 7.658, 23.65], [6.506, 4.183, 19.995], [2.672, 9.408, 21.647], [2.031, 5.919, 19.029], [0.03, 5.817, 18.638], [6.373, 8.814, 16.299], [4.246, 3.522, 15.747], [7.89, 7.657, 23.591], [6.257, 2.013, 17.872], [7.095, 3.446, 15.532], [1.267, 7.661, 22.131], [3.806, 4.389, 18.88], [2.639, 0.658, 23.601], [4.812, 0.529, 18.597], [1.471, 7.588, 20.113], [3.936, 5.908, 23.227], [9.154, 3.252, 18.94], [6.519, 4.16, 22.124], [8.789, 0.702, 19.182], [10.33, 7.661, 23.654], [5.086, 4.159, 23.652], [2.642, 7.661, 23.603], [1.841, 2.338, 18.037], [2.344, 5.366, 17.014], [9.178, 9.408, 23.222], [2.675, 5.912, 21.646], [0.148, 2.411, 21.833], [5.394, 9.41, 21.834], [6.462, 0.576, 20.019], [9.18, 2.409, 23.223], [5.816, 1.916, 15.894], [0.897, 9.177, 19.038], [5.082, 0.66, 23.654], [7.484, 2.38, 19.459], [7.888, 0.661, 23.587], [10.328, 0.659, 23.651], [2.112, 0.813, 16.663], [7.733, 5.872, 18.196], [7.891, 4.162, 23.6], [3.962, 6.993, 18.89], [6.511, 0.66, 22.122], [7.922, 2.417, 21.639], [7.661, 9.398, 19.244], [0.151, 5.911, 21.838], [10.333, 4.158, 23.653], [0.396, 0.18, 17.587], [1.265, 0.66, 22.129], [9.18, 5.907, 23.225], [4.12, 1.059, 16.752], [9.484, 8.278, 19.502], [6.514, 7.66, 22.121], [2.977, 9.923, 18.292], [9.009, 6.35, 19.64], [7.052, 7.111, 15.444], [3.972, 1.741, 19.724], [2.674, 2.406, 21.647], [5.674, 5.871, 19.156], [5.396, 2.41, 21.834], [0.019, 1.764, 18.87], [1.714, 7.902, 17.664], [3.909, 4.6, 17.063], [4.527, 1.533, 14.167], [1.254, 10.343, 14.986], [3.327, 2.867, 14.419], [4.746, 1.799, 11.723], [3.497, 8.27, 17.701], [8.581, 3.326, 14.481], [1.029, 0.54, 20.058], [0.552, 5.741, 15.794], [6.541, 0.147, 15.595], [8.056, 8.952, 17.405], [9.134, 4.851, 15.307], [4.416, 8.345, 16.254], [2.835, 2.993, 19.573], [2.939, 3.838, 13.078], [5.499, 5.387, 17.187], [0.848, 8.269, 15.157], [0.566, 1.274, 14.098], [1.872, 2.161, 15.042]]}, "structure_after_r2SCAN": {"cell_angstrom": [10.5, 10.5, 29.0], "elements": "O O O O O O O O Si O Si O O O Si O Si O O Si O Si O O Si Si Si O O O Si O O O Si O Si O O O Si O O O O O O O O Si Si Si Si O Si O O O O Si O O Si O Si O Si O O O Si Si Hf O O Hf Hf O O O O Hf O O O O O Hf O Hf O O O O Hf O O Hf O Hf O Hf O O O O O O Hf O O O O Hf Hf Hf O Hf O O Hf O O O Hf O Hf O O O Hf Hf O O Hf O Hf O O O Hf O Hf O Al O O Al O Al Al O Hg O O O O Al O O Hg Al O", "tags": "0010101011011011001010000001111001010101011010001010001011110011101010112121222212122121111211212112121222112222121121221121221221221121111212111111111111111111111", "positions_angstrom": [[5.346, 7.885, 5.665], [6.791, 5.822, 6.065], [6.96, 10.276, 10.581], [0.037, 2.566, 6.881], [6.963, 5.999, 12.343], [3.437, 4.273, 8.3], [9.458, 4.861, 12.227], [1.665, 0.792, 5.912], [3.706, 8.406, 11.532], [6.693, 2.292, 10.213], [1.586, 2.216, 6.675], [7.552, 4.721, 10.338], [0.244, 9.574, 10.513], [2.336, 8.826, 7.411], [7.576, 1.006, 9.685], [2.087, 3.045, 10.466], [7.77, 0.373, 6.513], [4.191, 5.452, 6.041], [7.39, 3.466, 12.862], [1.474, 7.513, 7.887], [6.405, 0.447, 13.103], [8.383, 5.905, 6.335], [7.542, 0.557, 8.109], [5.347, 9.317, 7.861], [9.937, 8.491, 6.125], [5.214, 8.133, 8.976], [2.143, 9.734, 6.05], [1.634, 5.228, 11.54], [4.618, 7.154, 12.016], [3.986, 8.601, 9.938], [9.98, 0.272, 11.317], [5.153, 6.782, 8.06], [8.458, 3.424, 8.2], [4.352, 4.048, 11.184], [2.932, 2.97, 9.115], [4.163, 9.656, 12.439], [5.375, 6.476, 6.463], [6.85, 8.472, 12.523], [8.534, 5.994, 7.96], [2.138, 8.248, 11.823], [9.028, 3.075, 6.702], [8.875, 10.114, 12.365], [10.053, 4.955, 9.724], [8.937, 9.77, 6.214], [10.325, 7.089, 11.337], [9.098, 7.178, 5.588], [3.725, 9.862, 5.609], [1.899, 6.135, 7.108], [9.129, 1.147, 10.224], [8.52, 4.809, 9.07], [6.215, 7.248, 11.686], [2.922, 4.879, 6.869], [5.168, 9.394, 6.232], [10.449, 7.977, 7.579], [7.286, 9.957, 12.147], [0.84, 8.941, 5.346], [6.343, 7.63, 10.09], [9.043, 1.668, 14.593], [0.427, 1.005, 12.381], [2.723, 3.989, 11.653], [6.382, 10.398, 5.799], [2.355, 1.893, 8.061], [0.916, 8.129, 10.769], [4.376, 2.256, 9.301], [5.144, 2.642, 10.632], [8.192, 1.866, 6.005], [4.802, 0.548, 12.846], [2.261, 3.598, 6.077], [1.562, 7.394, 9.475], [8.988, 4.465, 5.85], [0.054, 5.475, 11.185], [7.847, 4.706, 11.97], [3.069, 1.741, 23.283], [5.987, 6.815, 20.042], [1.78, 3.494, 23.653], [6.553, 4.781, 16.37], [0.403, 3.493, 22.183], [-0.719, 8.744, 21.887], [7.061, 5.236, 21.693], [7.055, 8.738, 21.692], [4.76, 8.471, 18.337], [3.065, 8.741, 23.284], [0.634, 3.372, 20.1], [4.534, 5.242, 21.885], [4.22, 6.991, 23.704], [5.698, 3.496, 20.053], [1.807, 8.742, 21.701], [1.233, 5.198, 19.255], [-0.77, 5.144, 18.801], [5.473, 8.156, 16.306], [3.507, 2.856, 15.916], [7.025, 6.99, 23.645], [5.434, 1.365, 17.94], [6.384, 2.84, 15.468], [0.402, 6.994, 22.185], [2.996, 3.658, 19.077], [1.774, -0.008, 23.655], [4.007, -0.15, 18.625], [0.667, 6.962, 20.125], [3.071, 5.241, 23.281], [8.287, 2.549, 18.846], [5.654, 3.493, 22.178], [7.982, 0.01, 19.282], [9.466, 6.994, 23.708], [4.221, 3.492, 23.706], [1.777, 6.994, 23.656], [0.998, 1.741, 18.069], [1.516, 4.575, 17.206], [8.314, 8.741, 23.276], [1.811, 5.245, 21.7], [-0.717, 1.744, 21.887], [4.53, 8.744, 21.888], [5.613, -0.111, 20.038], [8.316, 1.743, 23.277], [5.099, 1.298, 15.946], [0.136, 8.61, 19.159], [4.217, -0.007, 23.708], [6.667, 1.702, 19.523], [7.024, -0.006, 23.641], [9.464, -0.008, 23.705], [1.376, 0.323, 16.691], [6.937, 5.235, 18.294], [7.027, 3.495, 23.654], [3.113, 6.254, 18.944], [5.647, -0.007, 22.176], [7.058, 1.75, 21.693], [6.804, 8.719, 19.304], [-0.714, 5.244, 21.892], [9.468, 3.491, 23.707], [-0.368, -0.477, 17.611], [0.4, -0.007, 22.183], [8.315, 5.24, 23.279], [3.346, 0.368, 16.753], [8.663, 7.662, 19.518], [5.65, 6.993, 22.175], [2.117, 9.22, 18.338], [8.197, 5.746, 19.751], [6.131, 6.403, 15.513], [3.029, 0.928, 19.757], [1.809, 1.739, 21.701], [4.895, 5.205, 19.277], [4.531, 1.744, 21.888], [-0.843, 1.099, 18.863], [0.89, 7.154, 17.622], [3.116, 3.849, 17.269], [4.012, 1.156, 14.123], [0.498, 9.843, 14.956], [2.723, 2.374, 14.425], [4.583, 1.614, 11.715], [2.8, 7.613, 17.817], [7.881, 2.896, 14.434], [0.2, -0.066, 20.103], [-0.24, 4.463, 16.259], [5.679, -0.519, 15.59], [7.097, 8.313, 17.448], [8.4, 4.363, 15.444], [3.511, 7.65, 16.245], [1.994, 2.266, 19.774], [2.592, 3.463, 13.145], [4.695, 4.668, 17.34], [0.551, 8.012, 15.76], [-0.057, 0.843, 14.053], [1.262, 1.638, 15.053]]}, "run_times": ["melt and quench of 2 cells with the learned potential PET-MAD, 64 runs (163 atoms): 2,232 to 5,127 s each on 4 vCPUs (AMD EPYC, Intel Xeon).", "r²SCAN relaxation, 123 runs (163 atoms): 96 to 1,731 s each on 16 vCPUs (AMD EPYC, Intel Xeon).", "HSE06 single point, 3 runs (163 atoms): 412 to 767 s each on 16 vCPUs (AMD EPYC, Intel Xeon)."]}